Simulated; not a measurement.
{"subject": "Segregation of Hf to the coincidence interface of Ru(0001) with Ti-terminated TiN(111)", "series": ["Guests at the coincidence interface of Ru(0001) with Ti-terminated TiN(111), in which the guest changes", "Hf at the interfaces of Ru (hcp), in which the other material or the faces that meet changes"], "method": "Plane-wave PAW r²SCAN, at a cutoff of 510 eV, with no spin–orbit coupling, zero-point energy or entropy. The periodic cell has 187 sites and one guest for every 1.01 nm² of the interface, 10.8 Å from its images. Its size is fixed, and its second interface, whose atoms are held, is 12.9 Å away across the Ru. The learned potential PET-MAD proposed forms at the interface from 27 starts. r²SCAN relaxed 7 of those forms, mostly the likeliest to be lowest. The perfect crystal, in a cell of 96 sites, was searched likewise. The starts had the guest both on sites and in holes, and an atom that it replaces goes to the perfect crystal. A guest beside a vacancy wasn't tried, and a large one may lie lower there. Nor was it tried on the sites of the TiN or inside that, where it may lie lower. Relaxations ran to 0.015 eV/Å, looser than the program's default, on 4 k-points with a Gaussian smearing of 0.25 eV. Each energy is a single point on 25 k-points, at a smearing of 0.15 eV, with a search for lower electronic states, extrapolated to no smearing. In those the program solves a few k-points and interpolates to the rest, which isn't its default, and the search's trials take a coarser mesh. The other cells' meshes are about as dense. The other methods are such single points on r²SCAN's lowest structures, scaled to their own volume of Ru: PBEsol (480 eV, lengths × 0.9954) and RPBE (480 eV, lengths × 1.0116). Neighbours are an element's atoms up to 1.25 times as far as its nearest. A segregation energy is a form's energy less that of the guest's lowest form in the perfect crystal, so a negative one means that the interface binds it. Whether the guest would dissolve or precipitate isn't tested.", "known_errors": "In our tests on 6 cases at interfaces, twice the area moved the lowest segregation energy by 0.04 eV on average (8% of the mean size, and at most 0.11 eV), and the change in the work of separation by 0.07 eV on average (8% of the mean size, and at most 0.18 eV). Harder searches on other potentials found a form over 0.05 eV lower, in the bulk or at the interface, in none of 20 random cases, and on the faces in 4 of 20. None of those tests had a compound wire or SiO2. ", "lab_check": "Too few measurements could be compared to pass or fail our segregation energies at interfaces. Against the only one, a loosely measured enthalpy at Al's interface with Al₂O₃, r²SCAN bound the guest too weakly, by 57% of the measured size.", "clean_interface": {"method": "r²SCAN", "surface_cells_of_wire_and_partner": [16, 13], "angle_between_their_shortest_lattice_vectors_deg": 13.9, "wire_strain_percent": 0, "partner_principal_strains_percent": [0.3, 0.3], "wire_thickness_A": 12.9, "partner_thickness_A": 9.5, "wire_atoms_in_a_full_layer": 16, "wire_atoms_added_at_the_interface": 0, "wires_outer_layers": [{"atoms": 16, "spacing_from_the_partners_first_layer_A": 2.24}], "pairs_across_the_interface": {"Ru-N": {"shortest_A": 3.45}, "Ru-Ti": {"shortest_A": 2.41, "within_3.67_A": {"pairs_per_nm2": 53.3, "mean_A": 2.99}}}, "work_of_separation_J_m2": 5.19, "work_of_parting_one_layer_within_the_wire_J_m2": 4.95, "found_by": "learned potentials' searches over translations and the number of the wire's atoms, with the lowest forms relaxed in r²SCAN. The orientation and termination were chosen, and the interface was kept sharp."}, "in_the_perfect_crystal": [{"form": "in place of Ru", "r²SCAN": {"site_without_the_guest": {"neighbours": "12 Ru at a mean 2.67 Å", "Voronoi_volume_A3": 13.5}, "guest_to_neighbours_A": {"Ru": [2.71, 2.71, 2.71, 2.71, 2.71, 2.71, 2.76, 2.76, 2.76, 2.76, 2.76, 2.76]}, "guest_Voronoi_volume_A3": 14.4, "largest_move_of_the_host_A": 0.06, "guest_Bader_charge_e": 1.61, "guest_Hirshfeld_moment_muB": 0.0}, "PBEsol": {"guest_Hirshfeld_moment_muB": 0.0}, "RPBE": {"guest_Hirshfeld_moment_muB": 0.0}}], "at_the_interface": [{"form": "in place of Ru, 3.2 Å from the plane", "such_places_per_nm2": 2.96, "r²SCAN": {"site_without_the_guest": {"neighbours": "12 Ru at a mean 2.67 Å", "Voronoi_volume_A3": 13.5}, "guest_to_neighbours_A": {"Ru": [2.63, 2.72, 2.74, 2.74, 2.75, 2.75, 2.75, 2.76, 2.76, 2.76, 2.77, 2.79]}, "guest_Voronoi_volume_A3": 14.6, "largest_move_of_the_host_A": 0.17, "guest_Bader_charge_e": 1.63, "guest_Hirshfeld_moment_muB": 0.0, "segregation_energy_eV": -0.3}, "PBEsol": {"guest_Hirshfeld_moment_muB": 0.0}, "RPBE": {"guest_Hirshfeld_moment_muB": 0.0}}, {"form": "in place of Ru, 3.2 Å from the plane", "such_places_per_nm2": 2.96, "r²SCAN": {"site_without_the_guest": {"neighbours": "12 Ru at a mean 2.67 Å", "Voronoi_volume_A3": 13.5}, "guest_to_neighbours_A": {"Ru": [2.68, 2.69, 2.73, 2.74, 2.75, 2.75, 2.75, 2.75, 2.75, 2.77, 2.77, 2.78]}, "guest_Voronoi_volume_A3": 14.6, "largest_move_of_the_host_A": 0.16, "guest_Bader_charge_e": 1.63, "guest_Hirshfeld_moment_muB": 0.0, "segregation_energy_eV": -0.27}}, {"form": "in place of Ru, 3.2 Å from the plane", "such_places_per_nm2": 0.99, "r²SCAN": {"site_without_the_guest": {"neighbours": "12 Ru at a mean 2.67 Å", "Voronoi_volume_A3": 13.5}, "guest_to_neighbours_A": {"Ru": [2.7, 2.7, 2.7, 2.74, 2.74, 2.74, 2.74, 2.74, 2.74, 2.78, 2.78, 2.78]}, "guest_Voronoi_volume_A3": 14.6, "largest_move_of_the_host_A": 0.14, "guest_Bader_charge_e": 1.63, "guest_Hirshfeld_moment_muB": 0.0, "segregation_energy_eV": -0.24}}, {"form": "in place of Ru, 3.2 Å from the plane", "such_places_per_nm2": 2.96, "r²SCAN": {"site_without_the_guest": {"neighbours": "12 Ru at a mean 2.67 Å", "Voronoi_volume_A3": 13.5}, "guest_to_neighbours_A": {"Ru": [2.7, 2.7, 2.73, 2.74, 2.74, 2.76, 2.76, 2.76, 2.76, 2.77, 2.78, 2.78]}, "guest_Voronoi_volume_A3": 14.7, "largest_move_of_the_host_A": 0.21, "guest_Bader_charge_e": 1.63, "guest_Hirshfeld_moment_muB": 0.0, "segregation_energy_eV": -0.13}}, {"form": "in place of Ru, 3.3 Å from the plane (the tightest site)", "such_places_per_nm2": 2.96, "r²SCAN": {"site_without_the_guest": {"neighbours": "12 Ru at a mean 2.66 Å", "Voronoi_volume_A3": 13.3}, "guest_to_neighbours_A": {"Ru": [2.59, 2.71, 2.72, 2.72, 2.73, 2.74, 2.74, 2.76, 2.76, 2.76, 2.76, 2.78]}, "guest_Voronoi_volume_A3": 14.4, "largest_move_of_the_host_A": 0.26, "guest_Bader_charge_e": 1.61, "guest_Hirshfeld_moment_muB": 0.0, "segregation_energy_eV": -0.05}}, {"form": "in place of Ru, 3.3 Å from the plane", "such_places_per_nm2": 2.96, "r²SCAN": {"site_without_the_guest": {"neighbours": "12 Ru at a mean 2.67 Å", "Voronoi_volume_A3": 13.4}, "guest_to_neighbours_A": {"Ru": [2.66, 2.69, 2.73, 2.73, 2.74, 2.75, 2.75, 2.75, 2.75, 2.75, 2.76, 2.78]}, "guest_Voronoi_volume_A3": 14.5, "largest_move_of_the_host_A": 0.17, "guest_Bader_charge_e": 1.62, "guest_Hirshfeld_moment_muB": 0.0, "segregation_energy_eV": 0.06}}, {"form": "in place of Ru, 1.1 Å from the plane (the roomiest site)", "such_places_per_nm2": 2.96, "r²SCAN": {"site_without_the_guest": {"neighbours": "2 Ti at a mean 2.71 Å, 9 Ru at a mean 2.69 Å and 3 N at a mean 3.95 Å", "Voronoi_volume_A3": 14.3}, "guest_to_neighbours_A": {"Ru": [2.61, 2.68, 2.69, 2.69, 2.76, 2.77, 2.79, 2.81, 2.85], "Ti": [2.76, 2.95, 3.34], "N": [3.58, 4.2, 4.32]}, "guest_Voronoi_volume_A3": 15.4, "largest_move_of_the_host_A": 0.12, "guest_Bader_charge_e": 1.3, "guest_Hirshfeld_moment_muB": 0.0, "segregation_energy_eV": 0.22}}], "lowest_form": {"segregation_energy_eV": {"r²SCAN": -0.3, "PBEsol": -0.29, "RPBE": -0.27}, "agreement": "The methods agree on the sign. In r²SCAN, PBEsol and RPBE the interface binds the guest. They span 0.03 eV, or 10% of the largest."}, "cohesion": {"method": "The cell is parted between its two materials by 13 Å of vacuum, with a dipole correction, and relaxed. The change in the work of separation is the guest's energy on the faces less that in its lowest form at the interface (Rice and Wang's measure), so a positive one strengthens it and a negative one embrittles it. This is ideal brittle parting, with no plasticity, and it matters only as far as the guest gathers there. r²SCAN relaxed 3 of the potential's forms on the faces. The two materials stay joined at the cell's second interface.", "lab_check": "This sort missed its lab check, of the sign of a guest's effect on adhesion. With the guest in the lowest form that counted on either face, r²SCAN (in some cases r²SCAN+rVV10) had the right sign in 12 of 13 cases where it lowers a measured adhesion, and in 6 of 11 where it raises one (3 of 11 before we found values on oxides' faces unsound, and stopped counting them). With the guest kept on the wire's face those were 9 of 13 and 9 of 11. Most of the measurements are loose, and a bare face can be far more reactive than a real one.", "doubts": ["Some of these results are doubtful; see the notes after them."], "with_the_guest_on_the_face_of_the_wire": {"form": "in place of Ru, 0.3 Å beyond the outermost plane of the face of Ru", "r²SCAN": {"site_without_the_guest": {"neighbours": "9 Ru at a mean 2.66 Å"}, "guest_to_neighbours_A": {"Ru": [2.8, 2.8, 2.8, 2.8, 2.81, 2.81, 2.82, 2.82, 2.82]}, "largest_move_of_the_host_A": 0.09, "guest_Bader_charge_e": 1.54, "guest_Hirshfeld_moment_muB": 0.0, "change_in_work_function_eV": -0.12, "segregation_energy_eV": -1.28}, "PBEsol": {"guest_Hirshfeld_moment_muB": 0.0}, "RPBE": {"guest_Hirshfeld_moment_muB": 0.0}, "change_in_work_of_separation_eV_per_guest": {"r²SCAN": -0.99, "PBEsol": -1.09, "RPBE": -0.89}, "at_this_coverage": {"r²SCAN": {"J_m2": -0.16, "percent_of_the_clean_work": -3.0}}, "agreement": "The methods agree on the sign. In r²SCAN, PBEsol and RPBE it lowers the work of separation of the interface. They span 0.20 eV, or 18% of the largest."}, "with_the_guest_on_the_face_of_the_other_material": {"form": "added, 2.1 Å beyond the outermost plane of the face of TiN", "r²SCAN": {"guest_to_neighbours_A": {"Ti": [2.73, 2.73, 2.74], "N": [3.7, 3.7, 3.7]}, "largest_move_of_the_host_A": 0.06, "guest_Bader_charge_e": -0.29, "guest_Hirshfeld_moment_muB": 1.22, "change_in_work_function_eV": -0.8, "segregation_energy_eV": 1.79}, "PBEsol": {"guest_Hirshfeld_moment_muB": 0.86}, "RPBE": {"guest_Hirshfeld_moment_muB": 1.05}, "change_in_work_of_separation_eV_per_guest": {"r²SCAN": 2.09, "PBEsol": 2.12, "RPBE": 1.97}, "at_this_coverage": {"r²SCAN": {"J_m2": 0.33, "percent_of_the_clean_work": 6.4}}, "agreement": "The methods agree on the sign. In r²SCAN, PBEsol and RPBE it raises the work of this parting, which isn't the easiest. They span 0.15 eV, or 7% of the largest."}, "notes_on_the_results": {"doubts": ["In r²SCAN, PBEsol and RPBE, on the faces, the cell without the guest is magnetic, and the guest can change its moments.", "The clean Ru parts more easily within itself, so this isn't where the joint would break, and its own atoms may also gain by staying on the other face."]}}, "structure": {"about": "The lowest form at the interface, relaxed in r²SCAN, in Å, from the guest outwards. The interface is normal to z.", "cell": [[10.817, 0.0, 0.0], [-5.409, 9.368, 0.0], [5.409, -3.123, 22.366]], "atoms": "Hf 0.00 0.00 0.00; Ru 1.27 0.83 2.15; Ru -2.72 0.01 -0.09; Ru -1.34 -2.38 -0.10; Ru 0.02 -1.66 2.18; Ru 1.41 -2.35 -0.07; Ru 2.75 0.02 -0.11; Ru 0.04 -1.57 -2.26; Ru -1.34 0.82 -2.26; Ru -1.45 0.90 2.17; Ru -1.34 2.42 -0.11; Ru 1.37 2.40 -0.16; Ru 1.40 0.81 -2.27; Ru -2.66 -1.56 2.04; Ru 2.70 -1.50 2.06; Ru 0.00 3.21 1.95; Ru -2.65 -1.53 -2.21; Ru 2.73 -1.53 -2.21; Ru 0.02 3.15 -2.24; Ti -0.63 -0.20 4.25; Ru 0.03 0.02 -4.37; Ru 2.69 3.10 1.94; Ru -4.05 0.82 2.03; Ru 4.05 0.82 2.05; Ru -4.01 -2.31 -0.12; Ru -2.68 3.18 2.03; Ru 1.43 -3.89 2.07; Ru -1.30 -3.88 -2.23; Ru -4.01 2.37 -0.10; Ru 0.06 -4.66 -0.10; Ru -4.02 0.81 -2.22; Ru -1.30 -4.00 2.04; Ru 1.40 -3.87 -2.22; Ru 4.08 -2.29 -0.10; Ru -2.67 3.16 -2.23; Ru 4.09 0.80 -2.23; Ru 2.74 3.14 -2.25; Ti 2.28 0.56 4.27; Ti 0.18 2.62 4.29; Ti 1.40 -2.32 4.29; Ru -1.31 -2.32 -4.41; Ru -2.67 0.03 -4.41; Ru 1.38 2.37 -4.38; Ru -1.33 2.38 -4.40; Ru 1.40 -2.32 -4.41; Ru 2.75 0.01 -4.41; Ru -5.39 0.04 -0.09; Ru 2.75 -4.64 -0.11; Ti -1.51 -2.99 4.27; Ti -2.75 1.97 4.30; N 1.03 -0.64 5.45; Ti -3.60 -0.85 4.29; N -1.09 1.50 5.47; N -1.93 -1.33 5.46; Ru 4.18 -3.79 2.04; Ru 4.08 -3.86 -2.23; Ru 5.51 -1.50 2.03; Ru 5.45 -1.53 -2.22; N 1.87 2.25 5.41; Ti 4.27 -1.60 4.25; Ru -4.00 -2.30 -4.38; Ti 3.15 3.52 4.27; Ru -4.02 2.36 -4.39; Ru 0.04 4.72 -4.36; Ru 4.10 -2.31 -4.39; N 0.14 -3.50 5.44; Ru -5.40 3.07 2.03; Ru -5.37 3.15 -2.21; Ru 1.38 0.80 -6.48; Ru -1.31 0.83 -6.50; Ru 0.05 -1.52 -6.51; Ti 0.60 -5.16 4.25; N 3.93 0.08 5.46; Ti 0.59 1.04 6.65; N -4.00 0.80 5.48; N 3.06 -2.82 5.44; Ti 5.18 1.28 4.30; Ti -0.26 -1.82 6.66; Ru -5.36 0.02 -4.39; Ru -2.67 4.71 -4.40; Ti -2.33 0.33 6.66; Ti 3.45 -4.51 4.26; Ru -6.74 2.35 -0.12; Ru 5.44 -4.63 -0.15; Ru -2.64 -1.52 -6.50; Ru 0.02 3.17 -6.45; Ru 2.76 -1.54 -6.51; Ti 2.68 -1.13 6.65; N -3.19 3.66 5.46; Ti -1.51 3.21 6.64; Ti 3.49 1.77 6.64; Ru -4.01 0.81 -6.54; Ru -2.69 3.16 -6.51; N -0.67 -0.15 7.90; Ti 1.81 -4.01 6.65; Ru 6.85 -3.89 1.93; Ru 6.81 -3.87 -2.24; Ti -1.09 -4.71 6.64; N 2.25 0.56 7.88; N 0.16 2.73 7.87; N 5.96 -2.07 5.44; N 1.41 -2.32 7.89; Ru -6.71 2.35 -4.39; Ti -4.43 2.48 6.65; Ru -5.36 4.70 -4.39; Ti 6.30 -3.73 4.27; Ru -5.33 -1.54 -6.50; N -1.51 -3.03 7.88; Ru -1.30 5.50 -6.49; N -2.76 2.01 7.90; Ru 0.04 0.05 -8.65; N -6.06 2.97 5.45; Ti 5.58 -0.41 6.65; N -3.58 -0.88 7.90; Ti 4.73 -3.29 6.64; Ru 1.34 2.38 -8.54; N 5.13 -5.00 5.41; Ru -5.38 3.13 -6.51; Ru -1.24 -2.36 -8.64; Ru 1.40 -2.32 -8.63; Ru 2.69 -0.01 -8.64; Ru -2.63 0.07 -8.66; Ru -1.33 2.48 -8.64; N 3.07 3.45 7.87; N 4.32 -1.61 7.89; Ti 1.00 -0.63 9.12; Ru -8.06 4.68 -0.15; Ti -1.09 1.53 9.14; Ru -6.71 0.78 -6.51; Ru -4.02 5.48 -6.52; Ti -1.92 -1.35 9.13; N 0.56 -5.20 7.89; N 5.15 1.28 7.90; Ti 1.83 2.25 9.12; N 3.48 -4.49 7.88; Ru -3.90 -2.35 -8.64; Ru 0.09 4.76 -8.54; Ti 0.14 -3.51 9.13; Ru -4.05 2.36 -8.66; Ru 4.13 -2.33 -8.65; Ti 3.90 0.07 9.13; Ti 3.07 -2.82 9.12; Ti -4.01 0.80 9.17; Ru -5.33 -0.01 -8.66; Ru -2.65 4.78 -8.64; Ru -8.06 4.70 -4.37; N 0.59 1.07 10.31; Ti 7.64 -2.56 6.63; N -0.25 -1.81 10.33; N 8.03 -4.21 5.40; N -2.32 0.37 10.36; Ti 4.73 2.97 9.13; N 2.66 -1.14 10.33; Ru -8.07 3.12 -6.46; N 6.39 -3.76 7.87; Ru -6.71 5.48 -6.49; N -1.51 3.23 10.32; Ti 6.82 -5.44 6.60; Ti 1.00 -0.66 -10.90; Ti 2.22 -5.68 9.13; Ti -1.09 1.48 -10.86; N 3.46 1.75 10.32; Ti -1.95 -1.32 -10.85; Ti 5.98 -2.08 9.13; Ru -5.38 4.69 -8.65; Ru -6.79 2.29 -8.64; N 1.79 -4.00 10.33; Ti 1.92 2.21 -10.87; N -4.47 2.48 10.36; Ti 5.15 -4.97 9.12; Ti -4.01 0.81 -10.87; Ti 3.03 -2.80 -10.90; Ti -0.34 4.34 -10.87; N 5.59 -0.43 10.36; N 4.74 -3.31 10.31; Ti -3.20 3.65 -10.85; Ti -4.88 -2.06 -10.86; Ru -8.04 4.64 -8.54; Ru -9.40 5.50 -6.45; Ti -6.05 3.00 -10.86; Ti -6.87 0.09 -10.85; Ti 8.05 -4.23 9.12; N 7.66 -2.57 10.32; Ti -5.24 5.88 -10.90; N 6.81 -5.44 10.29; Ti -8.19 5.23 -10.87; N 9.69 -4.71 10.31"}, "run_times": ["relaxations with the learned potential PET-MAD, which propose the guest's sites, 3 runs (96 to 187 atoms): 143 to 220 s each on 16 vCPUs (AMD EPYC).", "r²SCAN relaxation, 5 runs (96 to 187 atoms): 80 to 551 s each on 8 vCPUs (AMD EPYC, AMD EPYC 9755).", "r²SCAN single point, with a search for lower electronic states, in the DFT code, 2 runs (96 atoms): 664 to 1,044 s each on 8 vCPUs (AMD EPYC, AMD EPYC 9755).", "PBEsol stresses of the perfect crystal, for its lattice, in the DFT code (2 atoms): 13 s on 16 vCPUs (AMD EPYC).", "PBEsol single point, with a search for lower electronic states, in the DFT code, 2 runs (96 atoms): 578 to 649 s each on 8 vCPUs (AMD EPYC, AMD EPYC 9755).", "RPBE stresses of the perfect crystal, for its lattice, in the DFT code (2 atoms): 13 s on 16 vCPUs (AMD EPYC).", "RPBE single point, with a search for lower electronic states, in the DFT code, 2 runs (96 atoms): 588 to 654 s each on 8 vCPUs (AMD EPYC, AMD EPYC 9755).", "r²SCAN relaxation, 8 runs (187 atoms): 221 to 607 s each on 16 vCPUs (AMD EPYC, Intel Xeon, Intel Xeon 6975P-C).", "r²SCAN single point, with a search for lower electronic states, in the DFT code, 2 runs (187 atoms): 74 to 123 s each on one H200.", "r²SCAN single point, with a search for lower electronic states, in the DFT code, 6 runs (187 atoms): 1,201 to 4,460 s each on 16 vCPUs (AMD EPYC, Intel Xeon, Intel Xeon 6975P-C, Intel Xeon Platinum 8375C).", "r²SCAN single point, with a search for lower electronic states, in the DFT code, in which at least one calculation stopped for want of memory: 119 s on 16 vCPUs (Intel Xeon 6975P-C).", "r²SCAN single point, with a search for lower electronic states, in the DFT code, 5 runs (187 to 188 atoms): 79 to 331 s each on one H100.", "PBEsol single point, with a search for lower electronic states, in the DFT code, 5 runs (187 to 188 atoms): 42 to 116 s each on one H100.", "PBEsol single point, with a search for lower electronic states, in the DFT code (187 atoms): 73 s on one H200.", "RPBE single point, with a search for lower electronic states, in the DFT code, 6 runs (187 to 188 atoms): 42 to 123 s each on one H100.", "r²SCAN relaxation (187 atoms): 51 s on one H200.", "r²SCAN relaxation, 5 runs (187 to 188 atoms): 39 to 63 s each on one H100."]}